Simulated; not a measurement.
{"formula": "LiTaIrGa", "space_group": "F-43m", "property": "elastic stiffness", "method": {"name": "r²SCAN, from the stresses under strains of about 1% with the atoms relaxed, at 0 K", "program": "dft", "known_error": "In our tests of r²SCAN on semiconductors and insulators without moments, the bulk modulus was typically 6% from the measured one (167 crystals), and the shear modulus 4%, mostly too high (57)."}, "notes": ["The constants are the independent ones, in Voigt's notation.", "The first three moduli are a polycrystal's, as Hill's means of Reuss's and Voigt's bounds, and they give the sound speeds and the Debye temperature. The hydrostatic bulk modulus is a single crystal's, in the limit of zero pressure. The minimum conductivity is Cahill's estimate of what vibrations alone would carry in the same solid fully disordered, at high temperature, and isn't the crystal's.", "An elastically stable crystal can still have unstable vibrations.", "The values leave out spin–orbit coupling.", "The remaining notes are on the crystal's structure and ground state.", "In an intermetallic compound, boride, carbide or silicide of a transition metal, the gap in r²SCAN can be too wide as well as too narrow."], "values": {"bulk_modulus_GPa": 193, "shear_modulus_GPa": 93.9, "young_modulus_GPa": 243, "poisson_ratio": 0.29, "elastically_stable": true, "elastic_constants_GPa": {"C11": 263, "C12": 159, "C44": 140}, "density_g_per_cm3": 13.1, "hydrostatic_bulk_modulus_GPa": 193, "bulk_modulus_bounds_GPa": [193, 193], "shear_modulus_bounds_GPa": [83.2, 105], "universal_anisotropy_index": 1.3, "bulk_over_shear_modulus": 2.06, "young_moduli_along_x_y_z_GPa": [143, 143, 143], "linear_compressibilities_along_x_y_z_per_TPa": [1.72, 1.72, 1.72], "longitudinal_sound_speed_km_per_s": 4.94, "transverse_sound_speed_km_per_s": 2.68, "mean_sound_speed_km_per_s": 2.99, "debye_temperature_K": 367, "minimum_lattice_thermal_conductivity_W_per_m_K": 0.97}, "structure": {"cell": {"a": 6.117}, "sites": [["Li", "4a", 0, 0, 0], ["Ta", "4c", 0.25, 0.25, 0.25], ["Ir", "4b", 0.5, 0.5, 0.5], ["Ga", "4d", 0.75, 0.75, 0.75]], "relaxed_in": "r²SCAN", "starting_structure": "a calculated one from the Open Quantum Materials Database"}, "ground_state": {"method": "r²SCAN", "program": "dft", "energy_above_hull_meV_per_atom": 0, "magnetic_order": "none"}, "run_times": {"this_property": ["r²SCAN relaxation in a fixed cell for the elastic constants, 2 runs (4 atoms, 7×7×7 k-mesh): 13 s (4 steps) and 15 s (5 steps) on 4 vCPUs (Intel Xeon)."]}}